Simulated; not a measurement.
{"material": "amorphous SiO₂/largely crystalline HfO₂ with an oxide layer of 75% Ta and 25% Sr", "family": "dipole layers between amorphous silica and largely crystalline hafnia", "design": {"dopant": "Ta", "codopant": "Sr", "share": 25}, "added_cations_1e14_per_cm2": {"Sr": 1.81, "Ta": 5.44}, "method": "Learned potentials made this structure. NEP89 quenched the two films, and PET-MAD relaxed them, and then, with every mass set to 25 u, melted the middle of the stack at 5000 K, held it at 3200 K for 4.5 ps, cooled it to 1400 K in 9 ps and then to 100 K, and relaxed it. r²SCAN at 500 eV (PAW, Γ point, dipole correction) then relaxed it for up to 12 steps, towards 0.12 eV/Å. Atoms tagged 0 stayed where the potentials put them, and those tagged 2 moved as one body. The undoped stacks' and crystalline oxides' values were calculated beforehand in the DFT code, with the same PAW files. A threshold shift is the vacuum step of a blank, which is the same stack with a layer of HfO₂, less this stack's.", "check_against_measurements": "This method missed its check: for six elements, differences between mean shifts were 0.32 V off, where 0.25 was allowed and predicting no change gives 0.44. That supports a large change's direction, and not its size. The other quantities are unchecked. Measured with Sr alone, in other stacks: the most negative of five caps of unknown dose (Kirsch et al., Applied Physics Letters, 2008), whose shifts were 0.25 to 0.6 V in size (Sivasubramani et al., VLSI Symposium 2007).", "limits": "There is no silicon channel, gate metal or fixed charge, and the layer was put at the interface by hand. The potentials have no explicit long-range electrostatics. PET-MAD's energies favour large dipoles more than r²SCAN's do, so it probably exaggerates differences between layers. The slab's free faces can set its gap. The melt's height is fixed by an assumed volume for each oxide, which the added thickness mostly repeats.", "note": "This is one small glass. Its step scatters from glass to glass by 0.6 to 1.2 V, depending on the layer, so only the mean of many is a prediction. A state's shares are as the DFT code divides it among the atoms, and another division would give other shares.", "zero_of_the_shifts": "The blank only adds HfO₂ to HfO₂, which should shift nothing, yet its vacuum step lies 0.26 ± 0.05 V from that of the stack with no layer, for an unknown cause. So the zero of these shifts is unsure by about that much, and those from the blank were mostly more negative than the measured ones.", "threshold_shift_of_all_cells_V": {"mean": -0.465, "standard_error": 0.065, "cells": 127, "mean_from_the_stack_with_no_layer": -0.205}, "r2SCAN": {"vacuum_step_hafnia_less_silica_eV": -0.121, "slab_gap_eV": 4.204, "highest_filled_state_shares": {"O": 0.95, "Si": 0.0, "Hf": 0.05, "Ta": 0.0, "Sr": 0.0}, "lowest_empty_state_shares": {"O": 0.53, "Si": 0.14, "Hf": 0.02, "Ta": 0.29, "Sr": 0.02}, "threshold_shift_V": -1.467, "largest_force_left_eV_per_angstrom": 0.112, "dopants": {"Sr": {"effective_coordination_number": 5.37, "oxygen_bond_angstrom": 2.541, "share_of_its_oxygens_on_Si": 0.36, "share_of_its_oxygens_on_Hf": 0.36}, "Ta": {"effective_coordination_number": 4.79, "oxygen_bond_angstrom": 1.932, "share_of_its_oxygens_on_Si": 0.24, "share_of_its_oxygens_on_Hf": 0.44}}, "Si_O_Si_bridges": 45, "oxygens_on_one_Si": 6, "O_O_bonds": 0}, "structure_from_the_learned_potentials": {"cell_angstrom": [10.5, 10.5, 30.0], "elements": "O Si O O Si O O O O O O O Si Si O O Si Si O O Si O O O O O O Si Si O Si Si O Si Si Si O Si O O O Si Si O O O O O Si Si O O Si Si O O O O O O Si O O O O Si O O O O Si O O O O Hf O O Hf O O O O O O O Hf O O O O O O Hf O O O O Hf O O O Hf Hf O O Hf Hf O O O O O O O O Hf O Hf O Hf Hf O Hf O Hf O Hf O Hf Hf O Hf O O Hf O Hf Hf O O Hf O Hf O O Ta O O O Ta O Sr O O O Ta O O O O Ta Ta O O Sr Ta O O", "tags": "1110101000100111000001001001111110110001010111110001001000010100101100101222221122111122212121221122121111222111111212221222212121112121222112111111111111111111111111111", "positions_angstrom": [[2.154, 5.63, 10.476], [2.159, 6.254, 14.468], [10.39, 1.603, 10.826], [10.174, 3.996, 5.455], [6.404, 1.693, 11.95], [6.128, 1.006, 5.933], [5.795, 1.702, 10.437], [4.032, 7.667, 8.556], [0.287, 7.834, 7.771], [8.171, 8.088, 8.12], [5.631, 0.436, 12.605], [9.475, 1.37, 5.846], [5.433, 10.312, 6.827], [3.043, 4.382, 9.8], [9.775, 8.224, 10.019], [9.385, 9.857, 11.803], [9.619, 8.668, 8.521], [2.504, 10.096, 7.089], [2.319, 4.42, 5.833], [2.261, 8.677, 6.287], [0.765, 8.012, 6.226], [6.778, 7.046, 10.135], [1.303, 0.606, 6.716], [10.314, 9.224, 5.616], [8.247, 7.441, 12.191], [5.412, 8.695, 6.51], [7.575, 3.194, 5.757], [1.83, 6.869, 11.517], [4.786, 9.619, 12.155], [4.43, 4.404, 10.683], [6.667, 7.152, 11.734], [9.006, 0.804, 11.09], [10.136, 4.112, 10.053], [4.936, 7.294, 7.252], [5.142, 4.393, 12.158], [0.609, 3.07, 10.846], [6.409, 2.52, 8.059], [6.594, 1.3, 9.12], [6.242, 6.45, 7.699], [2.075, 3.088, 10.108], [8.523, 5.543, 8.679], [9.563, 8.258, 11.592], [10.264, 0.127, 6.5], [8.085, 0.845, 9.721], [0.671, 3.66, 12.332], [0.817, 9.465, 14.606], [6.132, 5.728, 12.319], [5.752, 8.318, 12.336], [9.132, 2.937, 6.163], [0.816, 5.0, 6.087], [6.099, 10.469, 8.31], [2.315, 8.13, 10.643], [6.217, 2.586, 6.434], [9.75, 4.507, 8.553], [2.58, 6.736, 12.95], [9.269, 3.171, 7.768], [0.504, 5.069, 7.685], [4.152, 6.164, 6.376], [0.719, 6.55, 5.523], [4.4, 9.569, 10.566], [3.755, 4.588, 6.606], [4.057, 4.06, 13.291], [2.544, 9.824, 8.681], [3.454, 4.271, 8.17], [0.28, 7.25, 12.046], [7.463, 6.754, 8.692], [6.237, 3.22, 12.403], [8.004, 1.49, 12.163], [3.888, 0.28, 6.686], [4.923, 3.544, 6.108], [3.362, 8.769, 9.595], [9.679, 10.195, 7.963], [3.913, 0.656, 20.932], [2.801, 2.406, 22.525], [0.075, 2.398, 22.72], [4.205, 7.648, 23.015], [2.833, 0.649, 24.476], [8.085, 0.65, 24.476], [10.335, 3.92, 19.057], [1.124, 2.355, 18.813], [0.069, 5.894, 22.724], [8.079, 4.149, 24.491], [3.951, 4.08, 20.797], [10.261, 7.79, 17.097], [6.455, 2.141, 18.743], [1.462, 7.593, 20.555], [9.452, 4.145, 23.015], [2.829, 4.146, 24.486], [0.394, 0.643, 24.535], [1.23, 1.407, 13.744], [2.792, 5.892, 22.528], [9.513, 3.156, 14.7], [8.042, 5.892, 22.53], [7.846, 6.036, 20.434], [8.052, 2.408, 22.53], [0.076, 9.393, 22.716], [9.187, 0.702, 20.857], [3.984, 7.668, 20.819], [1.543, 2.397, 24.107], [8.082, 7.646, 24.481], [1.435, 0.584, 20.553], [5.64, 7.652, 24.545], [5.335, 7.832, 19.104], [10.474, 0.607, 19.092], [2.048, 3.253, 15.598], [6.717, 4.285, 20.256], [4.205, 4.149, 23.015], [6.794, 2.4, 24.112], [5.322, 9.397, 22.723], [4.088, 4.308, 17.077], [1.452, 4.322, 20.318], [9.203, 4.033, 20.814], [9.203, 7.642, 20.896], [3.955, 2.252, 18.915], [4.6, 7.498, 17.141], [0.39, 7.646, 24.54], [5.245, 3.889, 18.81], [5.645, 0.649, 24.538], [9.457, 7.644, 23.012], [5.638, 4.149, 24.544], [7.824, 9.422, 20.462], [4.211, 0.651, 23.011], [2.83, 7.646, 24.482], [6.789, 5.898, 24.115], [5.326, 2.401, 22.722], [7.777, 2.389, 20.412], [5.318, 5.9, 22.729], [2.57, 9.364, 20.384], [2.8, 9.396, 22.527], [2.776, 5.897, 20.357], [10.494, 7.725, 19.143], [8.032, 6.239, 15.529], [1.542, 9.393, 24.107], [1.944, 6.251, 18.368], [8.052, 9.396, 22.528], [2.536, 2.433, 20.352], [0.388, 4.144, 24.541], [9.462, 0.645, 23.01], [6.792, 9.398, 24.109], [6.641, 0.671, 20.827], [3.464, 5.49, 15.135], [1.538, 5.893, 24.111], [6.64, 7.678, 20.759], [5.216, 0.606, 19.379], [9.284, 9.378, 19.101], [4.397, 5.86, 19.012], [2.484, 0.128, 14.415], [0.86, 5.3, 14.321], [10.296, 0.268, 16.985], [6.829, 4.425, 17.466], [0.774, 3.202, 14.251], [1.299, 9.356, 18.621], [8.971, 5.381, 13.618], [9.444, 5.918, 19.042], [7.138, 6.769, 18.532], [2.594, 10.131, 16.226], [8.172, 5.686, 17.238], [4.006, 9.464, 18.982], [3.716, 1.552, 14.661], [6.499, 9.541, 18.867], [2.094, 7.276, 15.762], [3.358, 6.175, 17.056], [0.8, 9.269, 16.48], [9.093, 2.25, 18.854], [5.809, 2.992, 15.432], [7.984, 2.37, 16.531], [4.083, 3.409, 15.161], [9.546, 4.322, 17.2], [3.496, 9.595, 13.129]]}, "structure_after_r2SCAN": {"cell_angstrom": [10.5, 10.5, 30.0], "elements": "O Si O O Si O O O O O O O Si Si O O Si Si O O Si O O O O O O Si Si O Si Si O Si Si Si O Si O O O Si Si O O O O O Si Si O O Si Si O O O O O O Si O O O O Si O O O O Si O O O O Hf O O Hf O O O O O O O Hf O O O O O O Hf O O O O Hf O O O Hf Hf O O Hf Hf O O O O O O O O Hf O Hf O Hf Hf O Hf O Hf O Hf O Hf Hf O Hf O O Hf O Hf Hf O O Hf O Hf O O Ta O O O Ta O Sr O O O Ta O O O O Ta Ta O O Sr Ta O O", "tags": "1110101000100111000001001001111110110001010111110001001000010100101100101222221122111122212121221122121111222111111212221222212121112121222112111111111111111111111111111", "positions_angstrom": [[2.154, 5.638, 10.44], [2.29, 6.24, 14.421], [10.414, 1.586, 10.786], [10.174, 3.996, 5.455], [6.445, 1.74, 11.926], [6.128, 1.006, 5.933], [5.798, 1.72, 10.426], [4.032, 7.667, 8.556], [0.287, 7.834, 7.771], [8.171, 8.088, 8.12], [5.681, 0.482, 12.582], [9.475, 1.37, 5.846], [5.433, 10.312, 6.827], [3.046, 4.388, 9.79], [9.795, 8.234, 10.018], [9.372, 9.854, 11.797], [9.619, 8.668, 8.521], [2.504, 10.096, 7.089], [2.319, 4.42, 5.833], [2.261, 8.677, 6.287], [0.765, 8.012, 6.226], [6.796, 7.04, 10.135], [1.303, 0.606, 6.716], [10.314, 9.224, 5.616], [8.299, 7.393, 12.17], [5.412, 8.695, 6.51], [7.575, 3.194, 5.757], [1.869, 6.874, 11.493], [4.867, 9.649, 12.12], [4.446, 4.431, 10.642], [6.708, 7.157, 11.735], [9.025, 0.804, 11.073], [10.137, 4.1, 10.046], [4.936, 7.294, 7.252], [5.154, 4.409, 12.115], [0.624, 3.059, 10.828], [6.409, 2.52, 8.059], [6.594, 1.3, 9.12], [6.242, 6.45, 7.699], [2.089, 3.088, 10.094], [8.523, 5.543, 8.679], [9.596, 8.256, 11.593], [10.264, 0.127, 6.5], [8.082, 0.834, 9.714], [0.672, 3.666, 12.301], [0.935, 9.492, 14.538], [6.085, 5.774, 12.316], [5.867, 8.385, 12.305], [9.132, 2.937, 6.163], [0.816, 5.0, 6.087], [6.099, 10.469, 8.31], [2.347, 8.143, 10.634], [6.217, 2.586, 6.434], [9.75, 4.507, 8.553], [2.669, 6.725, 12.893], [9.269, 3.171, 7.768], [0.504, 5.069, 7.685], [4.152, 6.164, 6.376], [0.719, 6.55, 5.523], [4.449, 9.578, 10.538], [3.755, 4.588, 6.606], [4.07, 3.975, 13.213], [2.544, 9.824, 8.681], [3.454, 4.271, 8.17], [0.325, 7.256, 12.031], [7.463, 6.754, 8.692], [6.317, 3.292, 12.308], [8.045, 1.536, 12.133], [3.888, 0.28, 6.686], [4.923, 3.544, 6.108], [3.386, 8.784, 9.592], [9.679, 10.195, 7.963], [4.102, 0.653, 20.815], [2.994, 2.4, 22.412], [0.268, 2.392, 22.607], [4.398, 7.642, 22.902], [3.026, 0.644, 24.363], [8.277, 0.644, 24.363], [10.531, 3.918, 18.952], [1.313, 2.344, 18.721], [0.262, 5.889, 22.611], [8.272, 4.143, 24.378], [4.153, 4.076, 20.672], [10.372, 7.774, 17.012], [6.643, 2.147, 18.639], [1.645, 7.586, 20.466], [9.644, 4.139, 22.902], [3.022, 4.141, 24.373], [0.587, 0.637, 24.422], [1.44, 1.436, 13.639], [2.985, 5.886, 22.415], [9.659, 3.082, 14.646], [8.235, 5.887, 22.417], [8.025, 6.035, 20.331], [8.244, 2.403, 22.417], [0.268, 9.387, 22.603], [9.376, 0.709, 20.742], [4.174, 7.665, 20.694], [1.735, 2.392, 23.994], [8.274, 7.64, 24.368], [1.626, 0.563, 20.442], [5.833, 7.647, 24.432], [5.526, 7.838, 18.98], [10.653, 0.608, 19.008], [2.184, 3.223, 15.575], [6.909, 4.284, 20.156], [4.398, 4.143, 22.902], [6.986, 2.395, 23.999], [5.514, 9.391, 22.61], [4.279, 4.296, 16.984], [1.651, 4.32, 20.208], [9.401, 4.018, 20.705], [9.385, 7.63, 20.785], [4.141, 2.25, 18.804], [4.794, 7.485, 17.017], [0.583, 7.64, 24.427], [5.428, 3.888, 18.733], [5.838, 0.643, 24.425], [9.65, 7.638, 22.899], [5.83, 4.143, 24.431], [8.004, 9.416, 20.356], [4.403, 0.645, 22.898], [3.022, 7.64, 24.37], [6.982, 5.892, 24.002], [5.519, 2.396, 22.609], [7.973, 2.39, 20.307], [5.511, 5.895, 22.616], [2.762, 9.352, 20.273], [2.992, 9.39, 22.414], [2.961, 5.896, 20.255], [10.669, 7.704, 19.062], [8.207, 6.183, 15.392], [1.734, 9.387, 23.994], [2.121, 6.247, 18.278], [8.244, 9.39, 22.415], [2.727, 2.422, 20.244], [0.58, 4.139, 24.428], [9.654, 0.639, 22.897], [6.984, 9.392, 23.996], [6.83, 0.67, 20.718], [3.612, 5.472, 15.046], [1.73, 5.887, 23.998], [6.817, 7.666, 20.642], [5.41, 0.604, 19.274], [9.476, 9.369, 19.019], [4.576, 5.862, 18.889], [2.62, 0.126, 14.383], [0.998, 5.276, 14.272], [10.428, 0.267, 16.902], [7.039, 4.421, 17.367], [0.917, 3.195, 14.224], [1.473, 9.321, 18.508], [9.094, 5.272, 13.48], [9.624, 5.9, 18.943], [7.344, 6.78, 18.412], [2.71, 10.104, 16.18], [8.376, 5.688, 17.121], [4.194, 9.464, 18.866], [3.883, 1.515, 14.713], [6.695, 9.536, 18.759], [2.237, 7.267, 15.696], [3.542, 6.172, 16.972], [0.915, 9.258, 16.416], [9.282, 2.254, 18.742], [5.985, 3.048, 15.245], [8.153, 2.34, 16.466], [4.231, 3.395, 15.115], [9.754, 4.329, 17.086], [3.588, 9.575, 13.092]]}, "run_times": ["melt and quench of 2 cells with the learned potential PET-MAD, 64 runs (169 atoms): 2,132 to 3,980 s each on 4 vCPUs (AMD EPYC, Intel Xeon).", "r²SCAN relaxation, 128 runs (169 atoms): 130 to 752 s each on 16 vCPUs (AMD EPYC, Intel Xeon).", "HSE06 single point, 4 runs (169 atoms): 419 to 652 s each on 16 vCPUs (AMD EPYC)."]}